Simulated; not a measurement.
{"formula": "CuMg14ZnO16", "space_group": "Pmmm", "property": "lattice thermal conductivity", "of": {"temperature_K": 300}, "method": {"name": "harmonic phonons by finite displacements in r²SCAN", "program": "Our DFT code for the forces and phonopy 4.13 for the interpolation, with our own scripts for the force constants and sums", "known_error": "In our tests of r²SCAN, 11 of 136 crystals with a measured structure had an imaginary mode, and in 7 crystals whose lowest mode was at 20i to 73i cm⁻¹, VASP's lay within 9 cm⁻¹ of it."}, "notes": ["Wavevectors q are in the reciprocal axes of the conventional cell.", "The remaining notes are on the crystal's structure and ground state.", "r²SCAN can choose the wrong magnetic order, or give one to a crystal that really has none."], "caution": "The crystal's structure or ground state is in some doubt; see the notes after the results.", "values": {"conductivity_W_per_m_K": null}, "structure": {"cell": {"a": 4.199, "b": 8.372, "c": 8.491}, "sites": [["Cu", "1a", 0, 0, 0], ["Mg", "1c", 0, 0, 0.5], ["Mg", "1g", 0, 0.5, 0.5], ["Mg", "2o", 0.5, 0.2474, 0], ["Mg", "2p", 0.5, 0.2498, 0.5], ["Mg", "2s", 0.5, 0, 0.251], ["Mg", "2t", 0.5, 0.5, 0.2497], ["Mg", "4u", 0, 0.2474, 0.2508], ["Zn", "1e", 0, 0.5, 0], ["O", "1b", 0.5, 0, 0], ["O", "1d", 0.5, 0, 0.5], ["O", "1f", 0.5, 0.5, 0], ["O", "1h", 0.5, 0.5, 0.5], ["O", "2m", 0, 0.2416, 0], ["O", "2n", 0, 0.2526, 0.5], ["O", "2q", 0, 0, 0.261], ["O", "2r", 0, 0.5, 0.2496], ["O", "4v", 0.5, 0.2503, 0.2486]], "relaxed_in": "r²SCAN", "starting_structure": "a calculated one from the Materials Project"}, "ground_state": {"method": "r²SCAN", "program": "our DFT code", "energy_above_hull_meV_per_atom": 20, "magnetic_order": "antiferromagnetic"}, "notes_on_the_results": {"notes": ["No conductivity was calculated, since the Boltzmann equation needs every phonon to be real.", "There are imaginary modes at 4 of the 8 wavevectors that were calculated. The lowest calculated mode is 256i cm⁻¹ at q = (1/2, 0, 1/2). It has 93% of its kinetic energy on O. O moves furthest. So the crystal, as calculated, would distort at 0 K.", "The remaining notes are on the crystal's structure and ground state.", "Without a U, the gap in r²SCAN of a compound with moments on an open d shell can be several times too narrow."]}, "run_times": {"this_property": ["Our DFT code, r²SCAN single point, 146 runs (spin-polarised): from 52 s (64 atoms, 96 k-points) to 9.9 min (128 atoms, 48 k-points) on 16 vCPUs, summing to 9.4 h.", "Our DFT code, PBEsol+U single point, 3 runs (64 atoms, spin-polarised): from 15 s (3×3×3 k-mesh) to 22 s (96 k-points) on 16 vCPUs, summing to 58 s.", "Our DFT code, PBEsol+U search for the lowest filling of the orbitals (64 atoms, 9 k-points, spin-polarised, light settings): 2.1 min on 16 vCPUs (Intel Xeon).", "Our DFT code, PBEsol+U relaxation (64 atoms, 3×3×3 k-mesh, spin-polarised, 7 steps): 39 s on 16 vCPUs (Intel Xeon).", "Our DFT code, PBEsol+U single point with band energies, 2 runs (64 atoms, 96 k-points, spin-polarised): 56 s (bands at 11 k-points) and 99 s (bands at 33 k-points) on 16 vCPUs (Intel Xeon).", "Our DFT code, PBEsol+U DFPT permittivity and Born charges with their ground state (64 atoms, 45 k-points, further k-points of its own for the field's response, spin-polarised): 3.4 min on 16 vCPUs (Intel Xeon).", "phonopy, phonon spectrum and thermal properties from given force constants (32 atoms): 7 s on 4 vCPUs (AMD EPYC).", "phonopy, phonon density of states from given force constants (32 atoms): 4 s on 4 vCPUs (AMD EPYC).", "Together these used 154 vCPU-hours."]}}